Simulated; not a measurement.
{"formula": "RhCuZn6", "space_group": "Pmm2", "property": "optical response and colour of a metal", "method": {"name": "r²SCAN", "program": "dft", "known_error": "In our tests on 21 metals, its reflectance near 633 nm missed the measured one by 4 percentage points in the median, but by 19 to 28 in copper, TiN and AuAl₂, and in an earlier test by 38 in VN."}, "notes": ["The spectrum is that of independent particles, without local fields or spin–orbit coupling. The free electrons' damping isn't calculated, but taken as 0.1 eV. The transitions between bands are smeared by 0.1 eV, and their lifetimes, which would smooth peaks and dips, are left out.", "A reflectance is a flat surface's at normal incidence, and the colour is that of its mirror reflection in daylight. They and ε are means over polarisations. The film is free-standing and has that mean ε, and the sunlight is AM1.5G. The sphere is far smaller than the wavelength, and a value for a range is a mean over photon energy. The dip is the lowest clear local minimum from 390 to 750 nm, and its place is only rough.", "The lowest plasmon is taken as the first energy at which ε₁ rises through zero with an ε₂ under 2, or under 5 if that zero is sharp. The strongest peak of energy loss can lie far higher. Over 8 eV ε₁ often grazes zero, so the plasmon can be many eV wide, and another zero could have counted. Its energy hasn't been tested against measurement."], "structure": {"cell": {"a": 4.262, "b": 5.283, "c": 4.738}, "sites": [["Rh", "1a", 0, 0, 0], ["Cu", "1d", 0.5, 0.5, 0.326], ["Zn", "1b", 0, 0.5, 0.0205], ["Zn", "1c", 0.5, 0, 0.3201], ["Zn", "2g", 0, 0.2476, 0.5035], ["Zn", "2h", 0.5, 0.2535, 0.8294]], "relaxed_in": "r²SCAN", "starting_structure": "a calculated one from the Open Quantum Materials Database"}, "values": {"unscreened_plasma_energy_of_free_electrons_eV": 6.32, "least_unscreened_plasma_energy_over_polarisations_eV": 4.9, "polarisation_of_plasmon_and_onset": "along a", "lowest_plasmon_eV": 13.8, "interband_onset_eV": null, "reflectance_percent": {"450 nm": 51, "550 nm": 59, "633 nm": 65, "650 nm": 66}, "permittivity_at_633_nm": {"ε1": -9.6, "ε2": 17}, "dip_in_reflectance": {"wavelength_nm": 460, "reflectance_percent": 50}, "interband_ε2": {"0.5 eV": 77, "0.75 eV": 54, "1 eV": 33, "1.25 eV": 26, "1.5 eV": 25, "2 eV": 16, "3 eV": 15, "5 eV": 6.9}, "plasmonic_quality_−ε1/ε2_at_633_nm": 0.56, "colour_CIELAB": {"L*": 81, "a*": 3, "b*": 7, "C*": 8}, "sunlight_absorbed_by_an_opaque_piece_percent": 32, "daylight_through_a_10_nm_film_percent": 27, "width_of_hyperbolic_range_eV": 0.0, "absorption_of_a_small_sphere_in_water_um2_per_um3": {"400 to 700 nm": 17, "700 to 1350 nm": 3.7}, "mean_interband_ε2_from_800_to_2500_nm": 41}, "ground_state": {"method": "r²SCAN", "program": "dft", "energy_above_hull_meV_per_atom": 32, "magnetic_order": "none"}, "notes_on_the_results": {"notes": ["The free electrons' plasma energy is 6.32 eV (7.9 along a, 4.9 along b and 5.8 along c). The plasmon is given for light polarised along a, where the crystal conducts best. With the transitions between bands, the lowest plasmon lies at 13.80 eV, where that polarisation's ε₁ rises through zero and ε₂, with the free electrons' part, is 1.2.", "For light polarised along a, the ε₂ of the transitions between bands is already over 1 at 0.3 eV, the lowest energy that is looked at, so no onset is given. A clear window, in which it stays under 1 just above the plasmon, is looked for only where the plasmon lies under 5 eV.", "At 633 nm, depending on the polarisation, it reflects 68% along a, 65% along b and 62% along c, a contrast of 6 points.", "The absorption of a small sphere of it in water has no strong, clear peak between 0.5 and 5 eV, but rises to 76 μm² per μm³ by 5 eV. The sphere's plasmon needs ε₁ near −3.5 and a small ε₂.", "From 2.68 eV to 2.86 eV, ε₁ is negative for one polarisation and positive for another. But to count as hyperbolic it has to be larger in size than ε₂ in both, and no such range is 0.05 eV wide. Within that stretch it comes nearest at 2.76 eV, where ε is −2.9 + 12i along a, 0.90 + 15i along b and −1.6 + 19i along c."]}, "run_times": {"this_property": ["r²SCAN single point with independent-particle optics (8 atoms, 560 k-points, 280-point k-mesh for the optics, 95 bands, k·p interpolation between the k-points): 62 s on 4 vCPUs (AMD EPYC)."]}}